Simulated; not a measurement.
{"subject": "InGaZnO₄ with Nb on 4% of the Ga sites (4.9×10²⁰ cm⁻³)", "series": ["Dopants on 4% of the Ga sites of InGaZnO₄ (4.9×10²⁰ cm⁻³)", "Nb on Ga in InGaZnO₄"], "host": {"name": "InGaZnO₄", "space_group": "R3m", "conventional_vectors_ang": {"a": [-1.655, 2.867, 0.0], "b": [3.311, 0.0, 0.0], "c": [0.0, 0.0, -25.765]}, "about": "Its lattice was relaxed beforehand in our DFT code, with r²SCAN. It's a crystal with its Ga and Zn in separate layers. Real IGZO has those mixed, and in transistors is mostly amorphous.", "conduction_edge_at": "Γ", "valence_edge_at": "0.33 of the way from Γ to Z"}, "cell": {"about": "One neutral dopant in a periodic cell with the undoped lattice, so the dopants form an ordered array, all of them substitutional, with no pairs, clusters or compensating defects. It doesn't show whether so much can be dissolved, or how much of it would be active in a real sample. In particular, one neutral dopant can't form a negative DX centre by taking another's electron.", "formula": "Zn25In25Ga24O100Nb", "nearest_dopants_apart_ang": 12.8, "vectors_ang": [[0.0, -9.557, -8.588], [8.277, -4.779, 8.588], [-8.277, -4.779, 8.588]]}, "structure": {"method": "r²SCAN in VASP 6.6.1 (our patched build), on a k-mesh of 2×2×2, shifted off Γ, with our own optimiser. PBEsol first relaxed 6 starts with no symmetry in a cell of 63 atoms: the dopant on its site, with its neighbours moved out or in, with a bond broken in either of two ways, and shaken. r²SCAN then relaxed the lowest few there, each with the symmetry that it nearly had, and the best once more with no symmetry and a bond stretched. That search was repeated in a cell of 28 atoms, where free electrons cost more, and its best form, if new, was tried too. The lowest, and up to five others that might be lower at this concentration, were then relaxed in this cell. A form with less symmetry is taken only if it's lower by about 0.03 eV. In r²SCAN, a dopant whose valence differs from the replaced atom's began with a moment, and unless one is given lost it, or was lower without it. A hybrid's own relaxation, which wasn't run, might trap a carrier that this leaves free.", "known_error": "The search can miss a lower form for a dopant with two or more spare electrons. ", "site": "Ga site, beside 5 O", "point_group": "3m", "keeps_the_site's_symmetry": true, "dopant's_move_ang": 0.0, "atoms'_largest_offset_from_that_point_group_ang": 0.001, "bonds_ang": ["O 1.887", "O 1.887", "O 1.887", "O 1.970", "O 1.989"], "the_replaced_atom's_bonds_ang": ["O 1.911", "O 1.911", "O 1.911", "O 1.954", "O 1.971"], "atoms_near_the_dopant_ang": ["Nb 0.000 0.000 0.000", "O -1.634 0.944 0.002", "O 1.634 0.944 0.002", "O 0.000 -1.887 0.001", "O 0.000 -0.001 1.970", "O 0.000 0.000 -1.989", "Zn -1.720 0.994 -2.618", "Zn 1.720 0.994 -2.618", "Zn 0.000 -1.986 -2.618", "Ga -1.716 -2.920 0.015", "Ga 1.716 -2.920 0.015", "Ga 3.387 -0.025 0.016", "Ga -3.387 -0.025 0.016", "Ga 1.671 2.946 0.016", "Ga -1.671 2.946 0.016", "In 0.000 -1.947 3.121", "In -1.687 0.974 3.123", "In 1.687 0.974 3.123", "O 3.287 0.011 -1.938", "O -3.287 0.011 -1.938", "O -1.636 -2.852 -1.938", "O -1.627 -2.851 1.947", "O 1.636 -2.852 -1.938", "O 1.627 -2.851 1.947", "O 1.652 2.842 -1.937", "O -1.652 2.842 -1.937", "O 3.283 0.017 1.947", "O -3.283 0.017 1.947", "O 1.656 2.835 1.947", "O -1.656 2.835 1.947", "O -3.329 -1.922 -0.010", "O 3.329 -1.922 -0.010", "O 0.000 3.845 -0.009"]}, "lattice_strain": {"method": "r²SCAN in VASP 6.6.1 (our patched build): the doped cell's stress, less the undoped cell's and corrected for the plane waves' cutoff and the forces left on its atoms, over the host's stiffness. This is the strain that would free the cell, to first order, averaged over the dopant's orientations. It includes the free carriers' own effect. The bands below are at the undoped lattice, and the gap's further change is the undoped host's under this strain, in r²SCAN.", "known_error": "Against measured lattices, for 17 dopants in Si, Ge, diamond, GaAs, GaSb and two oxides, the median error in the strain over the dopants' density was 0.25 Å³, or 9%, with every sign right, which passed our check. In those oxides, Nb's in SrTiO₃ was 1% too large, and Sn's in In₂O₃ 37% too small. It has no layered host.", "mean_linear_strain_percent": 0.277, "by_axis_percent": {"across c": 0.336, "along c": 0.159}, "linear_strain_over_the_dopants'_density_ang3": 5.64, "gap's_further_change_eV": -0.029}, "bands": {"method": "Each method is a self-consistent run in VASP 6.6.1 (our patched build) on the structure above, with a Gaussian smearing of 0.08 eV and no spin–orbit coupling. Our own script unfolds its orbitals by projecting them on the host's Bloch states. A doped cell's band edge is where most of the weight of the host's edge state has gone, so the dopant's own states may lie in the gap beyond it. Where the dopant splits degenerate states, an edge or valley is the mean of those that fold onto one k-point of the cell. Changes are from the same cell with no dopant, and an edge's own shift is against the mean potential at the cores of the host's atoms beyond the dopant's neighbours. A share on an atom is that of the weight within all the atoms' spheres. Carriers count as free where over half of their orbital (or 35%, if that gives a whole number of them) lies on the host's few states nearest the edge, or nearly all on its nearest dozen, and the edge itself holds some. Two filled orbitals that share one such state evenly count as one. The plane waves reach 430 eV, with the PAW files Ga_d_GW, In_d_GW, Nb_sv, O_GW and Zn_GW. The undoped host's Fermi surface for that many carriers comes from fine k-meshes of its primitive cell, in the same method, at 0 K, and gives the rigid bands' values. The unfolded band's shift and slope at one pair of k-points then give the values with the dopant, and those with the same carriers in a uniform background in its place. Those points lie away from the array's Bragg planes, on HSE06's surface for the nearest of 0.5, 1, 2 or 3 carriers in the cell. An ordered array also slows an orbital just by mixing in the host's states that it folds nearby, as a random alloy wouldn't. So the slope is divided by that which the same mixture of up to 14 of the nearest would have in the rigid bands. The Fermi level and the edges keep the array's repulsion between those states, except among nearly level ones, whose mean is taken. The optical mass is ne²/ε₀ωp², with ωp unscreened, so a measured plasma edge lies lower by about √ε∞. It has no enhancement by phonons. None of these functionals has the carriers' dynamical screening, which narrows a real doped crystal's gap, and only the hybrid has part of their exchange. The absorption edge is the lowest vertical transition that the carriers don't block, whether or not it's allowed, with no excitons or band tails. The band that holds no carriers is taken to shift as its edge does. The array folds host states near the conduction edge onto each other, and the dopant's self-consistent potential mixes them. The scattering potential is the root-mean-square matrix element between those that first become nearly level, about 0.80 eV from the edge and 0.50 Å⁻¹ apart, times the cell's volume. Where a second band is nearly level at the same wavevector, the mean includes the element with it too, which may be zero by symmetry. In the Born approximation the rate of scattering between them goes as its square. It isn't a mobility, and says nothing of scattering between other states. It's left out where the dopant mixes them strongly with further levels. Levels are from the doped cell's valence edge, and their ranges are over the k-points that were run. The dopant's own are the states with over a quarter of their weight on it, within the energies that were looked at.", "known_error": "The masses missed our check against measured plasma energies: for 10 pairs of host and dopant, HSE06's median error was 32%, and the meta-GGAs' 19 to 34%. In HSE06, Mo in In₂O₃ got no mass, and counts as a miss. P in Ge was within 1%, Sn in In₂O₃ about 10% too light, C in GaAs 45% too heavy, and Nb in SrTiO₃ 65% too light. Two labs' masses for Al in ZnO themselves differ by a factor of 1.8. The rise of the absorption edge, or of the Fermi level over the valence edge, missed our check: for 10 donors in oxides and GaN, HSE06's was always above the measured one, by a median of 0.24 eV, or 82%, and the meta-GGAs' by 0.23 to 0.29 eV. It had the right order in 39 of the 41 pairs of one lab's samples that differ by over 0.05 eV. The gap's narrowing by carriers missed our check: for Si in β-Ga₂O₃ and Zn in GaAs, HSE06 gave only about 12% of that inferred from measurements, and the meta-GGAs about 5%. In our tests on F in ZnO and Al in Si, a cutoff of 620 eV with finer grids moved the meta-GGAs' change of gap, Fermi level and mass by at most 1%. For Al in 54 atoms of Si, a finer k-mesh moved HSE06's by 3%, 1% and under 1%. The array's shape matters. For 147 dopants in two shapes of cell, scaled to one concentration, r²SCAN's change of gap differed by a median of 0.012 eV (28% of it), and for one in ten by over 0.04 eV, or more than its own size. Between two shapes of cell, for 120 donors and acceptors in r²SCAN, the dopant's effect on the Fermi level differed by a median of 0.006 eV (2% of its depth), and for one in ten by over 0.04 eV (9%). Its effect on the mass differed by under 4% of the mass for nine in ten.", "r²SCAN, a meta-GGA": {"k_mesh": "3×3×3, through Γ", "spin": "It was run without spin.", "outcome": "Each dopant gives 2 free electrons to the host's conduction band, or 9.8×10²⁰ cm⁻³.", "undoped_gap_eV": 1.749, "gap_change_eV": 0.005, "conduction_edge": {"shift_eV": -0.005, "weight_kept_percent": 99, "on_the_dopant_percent": 0.3}, "valence_edge": {"shift_eV": -0.01, "weight_kept_percent": 91, "on_the_dopant_percent": 0.1, "split_between": [{"shift_eV": -0.421, "weight_percent": 8}, {"shift_eV": -0.004, "weight_percent": 89}]}, "free_electrons": {"with_the_dopant": {"fermi_level_above_the_conduction_edge_eV": 1.111, "fermi_level_above_the_valence_edge_eV": 2.865, "absorption_edge's_rise_eV": 1.118, "optical_mass_in_electron_masses": 0.422, "unscreened_plasma_energy_eV": 1.79}, "undoped_in_a_uniform_background": {"gap_change_eV": -0.002, "fermi_level_above_the_conduction_edge_eV": 1.14, "absorption_edge's_rise_eV": 1.141, "optical_mass_in_electron_masses": 0.412, "unscreened_plasma_energy_eV": 1.81}, "undoped_with_rigid_bands": {"fermi_level_above_the_conduction_edge_eV": 1.135, "absorption_edge's_rise_eV": 1.137, "optical_mass_in_electron_masses": 0.414, "optical_mass_by_axis": {"across c": 0.411, "along c": 0.422}, "unscreened_plasma_energy_eV": 1.81, "states_at_the_fermi_level_per_eV_cm3": 1.7e+21}}, "band_at_the_fermi_surface": {"slope_over_the_undoped_band's": 0.98, "with_only_the_seven_nearest_put_down_to_the_array": 0.98, "with_the_array's_own_slowing": 0.98, "weight_kept_percent": 98, "on_the_dopant_percent": 0.5, "on_the_replaced_atom_when_undoped_percent": 0.6}, "scattering_potential_for_electrons_eV_ang3": 3.0, "dopant's_own_levels": [{"shell": "d", "lies": "in the conduction band", "mean_eV": 3.1, "range_eV": [3.04, 3.18], "filled_percent": 0, "on_the_dopant_percent": 60}, {"shell": "d", "lies": "in the conduction band", "mean_eV": 3.91, "range_eV": [3.78, 4.08], "filled_percent": 0, "on_the_dopant_percent": 51}], "energies_looked_at_eV": [-1.2, 5.3], "notes": ["The dopant's effect on the Fermi level's depth is uncertain, as another method's note shows."]}, "TASK, a meta-GGA made for band gaps": {"k_mesh": "3×3×3, through Γ", "spin": "It was run without spin.", "outcome": "Each dopant gives 2 free electrons to the host's conduction band, or 9.8×10²⁰ cm⁻³.", "undoped_gap_eV": 2.669, "gap_change_eV": -0.003, "conduction_edge": {"shift_eV": -0.025, "weight_kept_percent": 99, "on_the_dopant_percent": 0.3}, "valence_edge": {"shift_eV": -0.022, "weight_kept_percent": 93, "on_the_dopant_percent": 0.1}, "free_electrons": {"with_the_dopant": {"fermi_level_above_the_conduction_edge_eV": 1.034, "fermi_level_above_the_valence_edge_eV": 3.7, "absorption_edge's_rise_eV": 1.034, "optical_mass_in_electron_masses": 0.442, "unscreened_plasma_energy_eV": 1.75}, "undoped_in_a_uniform_background": {"gap_change_eV": -0.027, "fermi_level_above_the_conduction_edge_eV": 1.061, "absorption_edge's_rise_eV": 1.037, "optical_mass_in_electron_masses": 0.416, "unscreened_plasma_energy_eV": 1.8}, "undoped_with_rigid_bands": {"fermi_level_above_the_conduction_edge_eV": 1.051, "absorption_edge's_rise_eV": 1.053, "optical_mass_in_electron_masses": 0.423, "optical_mass_by_axis": {"across c": 0.415, "along c": 0.441}, "unscreened_plasma_energy_eV": 1.79, "states_at_the_fermi_level_per_eV_cm3": 1.7e+21}}, "band_at_the_fermi_surface": {"slope_over_the_undoped_band's": 0.96, "with_only_the_seven_nearest_put_down_to_the_array": 0.96, "with_the_array's_own_slowing": 0.95, "weight_kept_percent": 73, "on_the_dopant_percent": 12.0, "mostly_in_its_shell": "d", "on_the_replaced_atom_when_undoped_percent": 0.7}, "scattering_potential_for_electrons_eV_ang3": 12.0, "dopant's_own_levels": [{"shell": "d", "lies": "in the conduction band", "mean_eV": 3.76, "range_eV": [3.74, 3.77], "filled_percent": 7, "on_the_dopant_percent": 71}, {"shell": "d", "lies": "in the conduction band", "mean_eV": 3.77, "range_eV": [3.76, 3.77], "filled_percent": 5, "on_the_dopant_percent": 74}, {"shell": "d", "lies": "in the conduction band", "mean_eV": 4.74, "range_eV": [4.61, 4.93], "filled_percent": 0, "on_the_dopant_percent": 54}], "energies_looked_at_eV": [-1.2, 6.2], "notes": ["The dopant's effect on the Fermi level's depth is uncertain. Against the uniform background it's -0.03 eV by the sampled k-points, but -0.12 eV by the two cells' own k-meshes, of a depth of 1.03 eV."]}, "LAK, a meta-GGA made for gaps and bonding": {"k_mesh": "3×3×3, through Γ", "spin": "It was run without spin.", "outcome": "Each dopant gives 2 free electrons to the host's conduction band, or 9.8×10²⁰ cm⁻³.", "undoped_gap_eV": 1.98, "gap_change_eV": 0.017, "conduction_edge": {"shift_eV": 0.006, "weight_kept_percent": 99, "on_the_dopant_percent": 0.3}, "valence_edge": {"shift_eV": -0.011, "weight_kept_percent": 91, "on_the_dopant_percent": 0.1, "split_between": [{"shift_eV": -0.433, "weight_percent": 7}, {"shift_eV": -0.004, "weight_percent": 89}]}, "free_electrons": {"with_the_dopant": {"fermi_level_above_the_conduction_edge_eV": 1.081, "fermi_level_above_the_valence_edge_eV": 3.078, "absorption_edge's_rise_eV": 1.1, "optical_mass_in_electron_masses": 0.425, "unscreened_plasma_energy_eV": 1.78}, "undoped_in_a_uniform_background": {"gap_change_eV": 0.012, "fermi_level_above_the_conduction_edge_eV": 1.109, "absorption_edge's_rise_eV": 1.122, "optical_mass_in_electron_masses": 0.414, "unscreened_plasma_energy_eV": 1.81}, "undoped_with_rigid_bands": {"fermi_level_above_the_conduction_edge_eV": 1.107, "absorption_edge's_rise_eV": 1.108, "optical_mass_in_electron_masses": 0.416, "optical_mass_by_axis": {"across c": 0.411, "along c": 0.424}, "unscreened_plasma_energy_eV": 1.8, "states_at_the_fermi_level_per_eV_cm3": 1.7e+21}}, "band_at_the_fermi_surface": {"slope_over_the_undoped_band's": 0.98, "with_only_the_seven_nearest_put_down_to_the_array": 0.98, "with_the_array's_own_slowing": 0.97, "weight_kept_percent": 97, "on_the_dopant_percent": 0.8, "mostly_in_its_shell": "d", "on_the_replaced_atom_when_undoped_percent": 0.6}, "scattering_potential_for_electrons_eV_ang3": 4.0, "dopant's_own_levels": [{"shell": "d", "lies": "in the conduction band", "mean_eV": 3.23, "range_eV": [3.17, 3.28], "filled_percent": 2, "on_the_dopant_percent": 67}, {"shell": "d", "lies": "in the conduction band", "mean_eV": 4.06, "range_eV": [3.96, 4.12], "filled_percent": 0, "on_the_dopant_percent": 55}], "energies_looked_at_eV": [-1.2, 5.5], "notes": ["The dopant's effect on the Fermi level's depth is uncertain. Against the uniform background it's -0.03 eV by the sampled k-points, but -0.06 eV by the two cells' own k-meshes, of a depth of 1.08 eV."]}, "no_result": {"HSE06": "It wasn't run in this cell."}, "agreement": "The methods agree on the number of free carriers. At the undoped lattice the gap changes by no more than 0.01 eV in r²SCAN and TASK, and widens in LAK. Against the rigid bands', the optical mass changes by no more than 8% in r²SCAN, TASK and LAK."}, "run_times": ["PBEsol relaxation of a doped cell in VASP, 12 runs (28 to 63 atoms): 154 to 2,190 s each on 8 vCPUs (AMD EPYC, Intel Xeon).", "r²SCAN relaxation of a doped cell in VASP, 16 runs (28 to 175 atoms): 997 to 23,583 s each on 32 vCPUs (AMD EPYC, Intel Xeon).", "r²SCAN relaxation of a doped cell in VASP, 2 runs (28 atoms): 931 to 1,612 s each on 16 vCPUs (AMD EPYC, Intel Xeon).", "a relaxation of a doped cell in VASP, with no result as it passed its time limit: 43,204 s on 32 vCPUs (AMD EPYC).", "r²SCAN bands of the doped cell in VASP (175 atoms): 8,718 s on 32 vCPUs (AMD EPYC).", "r²SCAN stress of the doped cell in VASP (175 atoms): 12,002 s on 32 vCPUs (AMD EPYC).", "r²SCAN stress of the undoped cell in VASP (175 atoms): 6,287 s on 32 vCPUs (AMD EPYC).", "r²SCAN bands of the undoped cell in VASP (175 atoms): 3,316 s on 32 vCPUs (Intel Xeon).", "r²SCAN bands of the undoped cell with carriers in a uniform background in VASP (175 atoms): 5,846 s on 32 vCPUs (AMD EPYC).", "TASK bands of the doped cell in VASP (175 atoms): 12,533 s on 32 vCPUs (AMD EPYC).", "TASK bands of the undoped cell in VASP (175 atoms): 14,396 s on 32 vCPUs (AMD EPYC).", "TASK bands of the undoped cell with carriers in a uniform background in VASP (175 atoms): 10,469 s on 32 vCPUs (AMD EPYC).", "LAK bands of the doped cell in VASP (175 atoms): 7,859 s on 32 vCPUs (AMD EPYC).", "LAK bands of the undoped cell in VASP (175 atoms): 4,098 s on 32 vCPUs (AMD EPYC).", "LAK bands of the undoped cell with carriers in a uniform background in VASP (175 atoms): 6,181 s on 32 vCPUs (AMD EPYC)."]}